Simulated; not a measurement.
{"formula": "Na2TlRhO4", "space_group": "P2/m", "property": "refractive index and optical absorption", "method": {"name": "r²SCAN by independent particles, moved to HSE06's gap, without excitons, local fields, phonons or spin–orbit coupling", "program": "dft", "known_error": "In our tests on 54 crystals with direct gaps over 1.2 eV, it missed the refractive index measured below the gap by 3% on average, while Abbe numbers were about a quarter too high, and absorption near the edge was often only half the measured."}, "notes": ["If p, d or f levels of Tl form a band edge, spin–orbit coupling mixes them, which can brighten a weak or forbidden transition, though not one that parity forbids, and can shrink the spread between polarisations.", "The onsets share the error of HSE06's gap. In our tests on 13 compounds of Ru, Rh or Os without moments, to which it gave under 2.3 eV, HSE06's gap was always wider than the measured one, by 0.35 eV on average."], "caution": "The crystal's structure or ground state is in some doubt; see the notes after the results.", "structure": {"cell": {"a": 5.619, "b": 3.229, "c": 5.681, "beta": 109.8}, "sites": [["Na", "1a", 0, 0, 0], ["Na", "1f", 0, 0.5, 0.5], ["Tl", "1e", 0.5, 0.5, 0], ["Rh", "1g", 0.5, 0, 0.5], ["O", "2m", 0.2818, 0, 0.7305], ["O", "2n", 0.2963, 0.5, 0.2902]], "relaxed_in": "r²SCAN", "starting_structure": "a calculated one from the Alexandria database"}, "values": {"refractive_index_at_long_wavelengths": 2.32, "electronic_permittivity": 5.38, "refractive_index_at_589_nm": 2.5, "refractive_index_at_589_nm_by_polarisation": {"perpendicular to the bc plane": 2.16, "along b": 2.57, "along c": 2.74}, "birefringence_at_long_wavelengths": 0.409, "birefringence_at_589_nm": 0.583, "abbe_number": null, "onset_of_direct_absorption_at_1_per_μm_eV": 2.73, "onset_above_band_gap_eV": 0.64, "onset_of_direct_absorption_at_10_per_μm_eV": 3.04, "direct_absorption_at_589_nm_per_μm": 0, "efficiency_of_an_ideal_solar_cell_0.5_μm_thick_by_direct_absorption_percent": 8.1}, "ground_state": {"method": "r²SCAN", "program": "dft", "energy_above_hull_meV_per_atom": 27, "magnetic_order": "none"}, "notes_on_the_results": {"notes": ["Every transition is moved up by 0.97 eV, which makes the least direct gap 2.23 eV, as in HSE06. The band gap in HSE06 is 2.09 eV, and without phonons nothing is absorbed between the two.", "The transition across r²SCAN's least direct gap, at Γ, is forbidden or nearly so: its Kane energy 2|p|²/m is under 0.01 eV. The first transition at that point whose mean Kane energy is 1 eV or more lies 1.97 eV higher.", "Direct absorption that is under 1 per μm, but can still matter in a thick piece, begins at the least direct gap of 2.23 eV.", "Some polarisation reaches 1 per μm at 2.65 eV, and at 3.00 eV all of them do, a spread of 0.35 eV. The first polarisation lies at 18° from c and the last perpendicular to the bc plane, 73° apart.", "Up to 9 eV, the mean ε₂, smoothed by 0.1 eV, has peaks of 3.9 at 3.3 eV, 5.2 at 4.3 eV and 7.5 at 6.3 eV.", "The mean index rises by 0.2113 from 656 to 486 nm, for an Abbe number of 7.1, which doesn't count, since the crystal absorbs at or near those wavelengths.", "Sunlight (AM1.5G) offers 12.7 mA/cm² above the band gap of 2.09 eV, of which a film 500 nm thick on a mirror, with no reflection at its front, absorbs 5.0 by direct transitions. With only the radiative loss of a perfect absorber with that gap, a film's efficiency would be 8.1%.", "The remaining notes are on the crystal's structure and ground state.", "In our tests on compounds of Rh, Ir, Pd, Pt or Au with oxygen or a halogen, so narrow a gap in r²SCAN was typically 45 to 65% narrower than HSE06's, which may itself be too wide."]}, "run_times": {"this_property": ["HSE06 single point with band energies (8 atoms, 150 k-points, bands at 6 k-points): 15 s on 16 vCPUs (Intel Xeon).", "r²SCAN single point with independent-particle optics (8 atoms, 168 k-points, 84-point k-mesh for the optics, 64 bands, k·p interpolation between the k-points): 38 s on 4 vCPUs (Intel Xeon).", "r²SCAN single point with independent-particle optics (8 atoms, 168 k-points, 1 k-point for the optics, 16 empty bands): 15 s on 4 vCPUs (Intel Xeon).", "Together these used 7.5 vCPU-minutes."]}}